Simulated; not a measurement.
{"formula": "Li3Cr2UTe6", "space_group": "C2/m", "property": "band gap", "method": {"name": "HSE06, without phonons or spin–orbit coupling", "program": "dft", "known_error": "In our tests HSE06 and r²SCAN disagreed on which magnets are half-metals, as on Co₂MnSi and Co₂FeSi, and we have no test of one spin's gap against measurement."}, "notes": ["HSE06 exaggerates a metal's splitting of the spins, and can make a half-metal of one that really has no such gap, or no moments.", "The calculation keeps the crystal's symmetry, so it could miss a gap that needs orbitals or charges to order, or atoms to pair.", "The remaining notes are on the crystal's structure and ground state.", "A partly filled 5f shell has several states in r²SCAN, and a calculation can end in one that is up to 0.1 eV per atom above the lowest, with another gap and another ranking of the magnetic orders. In our tests, r²SCAN's volumes for metals with moments on uranium ran from 4% too small to 7% too large.", "DFT can miss strong correlation in the 5f bands of uranium, so the real states at the Fermi level may be quite different.", "r²SCAN+rVV10 can give a metal moments that are too large, or that the real one lacks, and can choose the wrong order."], "caution": "The crystal's structure or ground state is in some doubt; see the notes after the results.", "structure": {"cell": {"a": 7.124, "b": 12.322, "c": 7.298, "beta": 108.94}, "sites": [["Li", "2a", 0, 0, 0], ["Li", "4g", 0, 0.3414, 0], ["Cr", "4h", 0, 0.1673, 0.5], ["U", "2d", 0, 0.5, 0.5], ["Te", "4i", 0.2181, 0, 0.7406], ["Te", "8j", 0.2391, 0.1812, 0.26]], "relaxed_in": "r²SCAN+rVV10", "starting_structure": "a calculated one from the Alexandria database"}, "values": {"band_gap_eV": 0.0, "gap_of_one_spin_eV": 1.98}, "ground_state": {"method": "r²SCAN+rVV10", "program": "dft", "energy_above_hull_meV_per_atom": 32, "band_gap_eV": 0.0, "band_gap_with_spin_orbit_eV": 0.0, "magnetic_order": "ferromagnetic", "kind_of_order_is_decided_in_this_method": false}, "notes_on_the_results": {"notes": ["The bands touch, cross or nearly do, so any gap is under 0.05 eV.", "The band edges aren't followed once the gap has closed, so how far the bands overlap or have crossed is unknown.", "It is a half-metal in HSE06: the minority spin has a gap of 1.98 eV, with the Fermi level about 0.9 eV above the gap's lower edge.", "In r²SCAN+rVV10 it is a half-metal too.", "The remaining notes are on the crystal's structure and ground state.", "The ground state's moments on uranium are the spins alone, without the orbital moments that spin–orbit coupling brings. The real moments on uranium, and their order, may be quite different, and in many such metals they vanish.", "The magnetic order is undecided, since the lowest states are too close to rank with confidence.", "The ground state's bands, in r²SCAN+rVV10, touch or overlap only slightly, and that functional can close a real gap.", "Spin–orbit coupling takes the ground state's density of states at the Fermi level from 0.09 to 0.12 per eV per atom."]}, "run_times": {"this_property": ["HSE06 single point with band energies (12 atoms, 63 k-points, bands at 10 k-points, spin-polarised): 24 min on 16 vCPUs (Intel Xeon).", "HSE06 single point with band energies, 3 runs (12 atoms, 63 k-points, bands at 10 k-points, spin-polarised): 9.2 to 30 min each on 32 vCPUs (Intel Xeon), summing to 61 min.", "PBEsol+U single point, 7 runs (12 atoms, 8 k-points, spin-polarised): 19 s to 3.0 min each on 4 vCPUs (Intel Xeon), summing to 6.0 min.", "PBEsol+U search for the lowest filling of the orbitals (12 atoms, 8 k-points, spin-polarised, light settings): 2.8 min on 4 vCPUs (Intel Xeon).", "Together these used 39 vCPU-hours."]}}